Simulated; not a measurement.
{"formula": "Co2P2O7", "space_group": "P-1", "property": "effective masses", "method": {"name": "r²SCAN+U without spin–orbit coupling or phonons, as the bare bands' conductivity masses, averaged over each edge's carriers at 300 K", "program": "The DFT code and BoltzTraP2 26.3.1"}, "notes": ["A carrier's mass is the harmonic mean over directions.", "The distance to the next band is the least at one k-point, among the states within 0.1 eV of the edge.", "The moments are held in their order, which a real crystal may have lost at 300 K. Another order, even of nearly the same energy, can halve or double a heavy mass.", "Values are capped at 50 mₑ. A heavier mass is only rough, and the interpolation's noise can make it far too light.", "These masses can depend strongly on the U, and with the same U two codes differed by a quarter in one of our tests. Real carriers in such a crystal may hop as small polarons, which are left out.", "The remaining notes are on the crystal's structure and ground state.", "The crystal's structure is within 0.1 Å of space group C2/m.", "In our tests on oxides, the gap in r²SCAN with a U missed measured ones by 0.5 eV on average, and was about as often too wide as too narrow.", "r²SCAN+U can choose the wrong magnetic order, or give one to a crystal that really has none."], "caution": "Some of these results are doubtful; see the notes after them.", "values": {"electron_mass_mₑ": 29, "electron_masses_by_direction_mₑ": {"at 8° from the normal to the bc plane": 20, "at 17° from c": 26, "at 22° from [011]": "over 50"}, "electron_density_of_states_mass_mₑ": 16, "effective_density_of_conduction_states_at_300_K_per_cm3": 1.6e+21, "distance_to_the_next_conduction_band_of_its_spin_eV": 0.0, "hole_mass_mₑ": 7.8, "hole_masses_by_direction_mₑ": {"at 25° from [11−1]": 5.4, "at 16° from [101]": 7.3, "at 6° from [1−1−1]": 16}, "hole_density_of_states_mass_mₑ": 10, "effective_density_of_valence_states_at_300_K_per_cm3": 8e+20, "distance_to_the_next_valence_band_of_its_spin_eV": 0.0}, "structure": {"cell": {"a": 4.496, "b": 5.278, "c": 5.306, "alpha": 103.89, "beta": 97.86, "gamma": 98.05}, "sites": [["Co", "2i", 0.4953, 0.3082, 0.6871], ["P", "2i", 0.0926, 0.7794, 0.7838], ["O", "1a", 0, 0, 0], ["O", "2i", 0.2126, 0.379, 0.376], ["O", "2i", 0.2757, 0.6173, 0.9258], ["O", "2i", 0.2803, 0.9233, 0.6241]], "relaxed_in": "r²SCAN+U (U = 2.3 eV on Co)", "starting_structure": "a calculated one from the Materials Project"}, "ground_state": {"method": "r²SCAN+U", "program": "dft", "energy_above_hull_meV_per_atom": 8, "magnetic_order": "antiferromagnetic"}, "notes_on_the_results": {"notes": ["Electrons: 19.5 mₑ at 8° from the normal to the bc plane, 26.5 at 17° from c and 65 at 22° from [011], with a harmonic mean of 28.7. Their density-of-states mass, with all bands and valleys, is 15.8 mₑ. At the edge's own wavevector, the next band of its spin lies 0.13 eV higher. Among the states within 0.1 eV of the edge, that vertical distance falls to zero.", "The magnetic cell is twice as large as the crystal's primitive cell. That folds the bands, so the next band can be the same one, brought from another wavevector.", "The remaining notes are on the crystal's structure and ground state.", "The crystal lies 8 meV per atom above another structure of this formula, a measured one (COD 2006658) in space group P2_1/c."], "on_the_method": {"known_error": "We have no test on magnets or on bands as narrow as its electrons' and holes', whose masses depend strongly on the functional and the U, and whose real carriers often hop as small polarons."}}, "run_times": {"this_property": ["r²SCAN+U single point with band energies, 6 runs (22 atoms, 216 k-points, spin-polarised): from 22 s (bands at 1 k-point) to 78 s (bands at 287 k-points) on 16 vCPUs (AMD EPYC), summing to 4.6 min.", "BoltzTraP2, band interpolation and Boltzmann transport (22 atoms, 12 bands, 381 irreducible k-points): 11 s on 4 vCPUs (AMD EPYC).", "Together these used 74 vCPU-minutes."]}}